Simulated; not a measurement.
{"formula": "La2Pt4AuGe3", "space_group": "P-4m2", "property": "plasma frequency and Fermi velocity", "method": {"name": "r²SCAN", "program": "The DFT code and BoltzTraP2 26.3.1", "known_error": "In our tests on 28 metals, its plasma frequencies missed the measured ones by 13% in the median and were mostly too high, most of all in the magnets Fe and FeSn, at 1.7 and 2.6 times the measured."}, "notes": ["BoltzTraP2 interpolated the bands from 660 irreducible k-points. The sums over the Fermi surface are at 300 K, without spin–orbit coupling. The plasma frequency is Drude's, unscreened. All electrons are taken to have one mean free path λ, which isn't calculated. Correlations that make electrons heavier are left out."], "structure": {"cell": {"a": 4.387, "c": 10.368}, "sites": [["La", "2g", 0, 0.5, 0.2554], ["Pt", "1a", 0, 0, 0], ["Pt", "1b", 0.5, 0.5, 0], ["Pt", "2g", 0, 0.5, 0.6446], ["Au", "1c", 0.5, 0.5, 0.5], ["Ge", "1d", 0, 0, 0.5], ["Ge", "2g", 0, 0.5, 0.8774]], "relaxed_in": "r²SCAN", "starting_structure": "a calculated one from the Alexandria database"}, "values": {"plasma_frequency_eV": 4.26, "rms_fermi_velocity_1e5_m_per_s": 5.57, "resistivity_times_mean_free_path_1e-16_ohm_m2": 15.8, "lowest_plasma_frequency_eV": 2.75, "highest_plasma_frequency_eV": 4.85, "resistivity_times_mean_free_path_along_best_axis_1e-16_ohm_m2": 12.1, "resistivity_times_mean_free_path_along_worst_axis_1e-16_ohm_m2": 39.6}, "ground_state": {"method": "r²SCAN", "program": "dft", "energy_above_hull_meV_per_atom": 60, "magnetic_order": "none"}, "notes_on_the_results": {"notes": ["The plasma frequency is 4.85 eV in the ab plane and 2.75 along c, with a root mean square of 4.26. On their own k-mesh, these sums have 0.45 states per eV and atom at the Fermi level.", "The resistivity times λ is 12.1 × 10⁻¹⁶ Ω m² in the ab plane and 39.6 along c, with a harmonic mean of 15.8."]}, "run_times": {"this_property": ["r²SCAN single point with band energies (10 atoms, 256 k-points, bands at 50 k-points): 30 s on 4 vCPUs (AMD EPYC).", "r²SCAN single point with band energies, 6 runs (10 atoms, 256 k-points): from 17 s (bands at 252 k-points) to 44 s (bands at 320 k-points) on 16 vCPUs (AMD EPYC), summing to 2.9 min.", "BoltzTraP2, band interpolation and Boltzmann transport, 4 runs (10 atoms, 8 bands): from 5 s (50 irreducible k-points) to 7 s (660 irreducible k-points) on 4 vCPUs (Intel Xeon), summing to 22 s.", "Together these used 50 vCPU-minutes."]}}